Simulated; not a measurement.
{"formula": "Ag2Ta4O11", "space_group": "R-3c", "property": "point defect", "of": {"defect": "Sr on Ag's site"}, "method": {"name": "r²SCAN supercell at one k-point, searched from several starting structures in PBEsol, corrected for its size, and set against HSE06's band edges", "program": "VASP 6.6.1, with our DFT code for the band edges and the permittivity, and pydefect 0.10.1 for the correction"}, "notes": ["Charges from +1 to −1 were calculated, in a supercell of 102 atoms whose images lie 10.8 Å apart. There, at one mean-value k-point, away from Γ, VASP relaxed ten defect structures with PBEsol, and then, with r²SCAN, the best at each charge that the defect held. A relaxation stops, often at its first step in the second functional, once it is predicted to gain under 4 meV more in the first or 8 meV in the second, and that gain is counted. One that runs out of steps may have up to 50 meV left. The size correction (after Kumagai and Oba) uses a static permittivity of 59 to 107 by axis.", "Only the nearest neighbours are listed, so longer bonds may be left out. In such a compound of Ta, HSE06's gap may be too wide as well as too narrow, and the levels' depths err with it. The edges' error also passes into the formation energies of charged states, and of those with a shallow or localised carrier.", "The remaining notes are on the crystal's structure and ground state.", "r²SCAN puts Cu's and Ag's filled d levels too high, so such a compound's gap is typically 0.8 to 1.5 eV too narrow, and can close."], "caution": "Some of these results are doubtful; see the notes after them.", "values": {"host_band_gap_eV": 4.13, "stable_charges": [1, 0], "further_charges_may_be_stable": true, "transition_levels": [{"charges": "+1/0", "above_valence_band_eV": 4.13, "below_conduction_band_eV": 0.0, "kind": "shallow donor"}], "formation_energy_with_fermi_level_at_valence_band_top_eV": {"+1": -1.51, "0": 2.62}, "formation_energy_with_fermi_level_in_mid_gap_eV": 0.55, "growth_for_these_energies": {"chemical_potentials_from_elements_at_0_K_eV": {"Sr": -7.37, "Ag": 0.0}, "in_equilibrium_with": ["elemental Ag", "solid Ta₂O₅ (structure by analogy)", "solid SrTa₄O₁₁ from the Materials Project"]}}, "structure": {"cell": {"a": 6.213, "c": 36.957}, "sites": [["Ag", "12c", 0, 0, 0.1707], ["Ta", "6b", 0, 0, 0], ["Ta", "18e", 0.3635, 0, 0.25], ["O", "12c", 0, 0, 0.0932], ["O", "18e", 0.752, 0, 0.25], ["O", "36f", 0.0347, 0.2768, 0.531]], "relaxed_in": "r²SCAN", "starting_structure": "a calculated one from the Materials Project"}, "ground_state": {"method": "r²SCAN", "program": "our DFT code", "energy_above_hull_meV_per_atom": 0, "magnetic_order": "none"}, "notes_on_the_results": {"notes": ["Aligned by the mean electrostatic potential, HSE06's valence-band top lies 0.83 eV below r²SCAN's, and its conduction-band bottom 0.47 eV above r²SCAN's, whose gap is 2.83 eV with the supercell's settings. These values leave out spin–orbit coupling, which narrows the ground state's gap by 0.04 eV. Unless it is said below, a deep level stays put while those edges move, so its depth changes by that edge's shift.", "The level (+1/0) is shallow: no deeper state of its electron was found by a search that began in PBEsol, and a hydrogen-like model with a calculated band mass of 0.51 free-electron masses binds it by under 0.01 eV.", "At a charge of +1, it has 7 O at 2.57 to 2.83 Å, where Ag had 7 O at 2.55 to 2.86 Å.", "By these energies the crystal can't form from O₂ at 1000 K and 1 bar (−1.10 eV for O), so the growth that needs the least of that gas is taken, whether or not it is the best.", "At a charge of −1 the extra electrons spread widely from each of the search's usual starting structures that settled in PBEsol, whose conduction band lies too low. So four distorted starting structures were relaxed again at a k-point where that band lies 0.17 eV higher. None gave a settled structure with those electrons localised in the gap. A DX centre isn't ruled out.", "With the Fermi level less than 1.51 eV above the valence-band top its energy is below zero, so it would form until it had pushed the Fermi level back."], "on_the_method": {"known_error": "Twenty donors' levels were 0.15 eV from measured ones on average, but the seven deeper than 0.1 eV were 0.4 off and the worst 1.4; formation energies were 0.5 eV off for Schottky and Frenkel pairs, nearly all in halides, and a like calculation of neutral oxygen vacancies was 0.8 eV off."}}, "run_times": {"this_property": ["Our DFT code, r²SCAN single point (34 atoms, 32 k-points): 22 s on 4 vCPUs (Intel Xeon Platinum 8259CL).", "Our DFT code, HSE06 single point with band energies (34 atoms, 32 k-points, bands at 2 k-points): 96 s on 16 vCPUs (AMD EPYC).", "Our DFT code, r²SCAN single point with band energies (34 atoms, 50 k-points, bands at 4 k-points): 31 s on 4 vCPUs (Intel Xeon Platinum 8124M).", "Our DFT code, r²SCAN DFPT Γ-point phonons, permittivity and Born charges with their ground state (34 atoms, 49 k-points, further k-points of its own for the field's response): 2.8 min on 16 vCPUs (AMD EPYC).", "pydefect, finite-size charge corrections, 12 runs: 2 s each on 4 vCPUs (AMD EPYC), summing to 24 s.", "Its runs, timed or not, include those on the perfect crystal, and any on an element, but not those behind its hull of competing phases."]}}